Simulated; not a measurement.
{"formula": "Ge4SeS3", "space_group": "P-1", "property": "one free layer's structure and bands, and the energy to peel it off the crystal", "method": {"name": "r²SCAN+rVV10, with HSE06 for the gap that is marked so", "program": "dft", "known_error": "In our tests its exfoliation energies lay within the wide scatter of measurements for three crystals and 35% under the one measurement for a fourth, the gaps of 11 monolayers were on average a fifth narrower than tunnelling spectra give on a substrate (which itself narrows them), and the ionisation energies of three dichalcogenides were within 0.15 eV of the usual values on a substrate, so that with the narrow gaps their affinities came out 0.4 to 0.6 eV too large, while wide-gap BN's ionisation energy was 1.5 eV too small. Those tests were all without HSE06."}, "notes": ["Here k is in the reciprocal vectors of the layer's cell.", "The layer's values leave out spin–orbit coupling.", "The layer was relaxed with about 14 Å of vacuum between its images, keeping its symmetry, and wasn't tested for distortions or unstable vibrations. Its cell is converged to about 0.3% by its stress, with any steps made between relaxations in fixed cells.", "The space group and the ground state are the bulk crystal's, as are the sizes of the errors in the later notes, though their warnings about the method hold for the layer too.", "The remaining notes are on the crystal's structure and ground state.", "The gap in r²SCAN+rVV10 is typically 20 to 30% too narrow, by our tests."], "caution": "Some of these results are doubtful; see the notes after them.", "values": {"exfoliation_energy_meV_per_Å2": 29.6, "exfoliation_energy_meV_per_atom": 121, "layer_band_gap_eV": 1.94, "layer_gap_is_direct": null, "layer_least_direct_gap_eV": 1.97, "layer_least_direct_gap_at": "Γ", "layer_band_gap_hse06_eV": 2.34, "layer_ionisation_energy_eV": 5.3, "layer_electron_affinity_eV": 3.37, "layer_magnetic_order": "none", "layer_thickness_between_outermost_nuclei_Å": 2.6, "layer_strain_when_freed_percent": {"least": -1.8, "greatest": 3.5}, "layer_spacing_in_the_crystal_Å": 5.33, "shortest_contact_between_layers_Å": 3.3}, "structure": {"free_layer": {"layer_group_in_its_standard_setting": "cm11", "cell": {"a": 5.855, "b": 5.855, "gamma": 104.36}, "columns": ["element", "x", "y", "height_Å"], "atoms": [["Ge", 0.4274, 0.0563, -1.299], ["Ge", 0.9437, 0.5726, -1.299], ["Ge", 0.4416, 0.5584, 1.297], ["Ge", 0.9437, 0.0563, 1.299], ["Se", 0.8711, 0.1289, -1.137], ["S", 0.3629, 0.6371, -1.0], ["S", 0.3677, 0.1352, 1.011], ["S", 0.8648, 0.6323, 1.011]], "relaxed_in": "r²SCAN+rVV10"}, "bulk_crystal": {"cell": {"a": 5.772, "b": 5.772, "c": 11.264, "alpha": 101.97, "beta": 101.65, "gamma": 101.43}, "sites": [["Ge", "2i", 0.114, 0.2517, 0.117], ["Ge", "2i", 0.2436, 0.624, 0.6295], ["Ge", "2i", 0.2426, 0.8628, 0.3712], ["Ge", "2i", 0.3783, 0.2492, 0.8776], ["Se", "2i", 0.2989, 0.2984, 0.3498], ["S", "2i", 0.194, 0.2135, 0.6569], ["S", "2i", 0.2077, 0.6945, 0.1495], ["S", "2i", 0.2967, 0.8087, 0.8512]], "relaxed_in": "r²SCAN+rVV10", "starting_structure": "an ordered model of a disordered alloy, made by putting other elements into a structure from the Materials Project or the Crystallography Open Database and relaxing it with the learned potential PET-OMat"}}, "ground_state": {"method": "r²SCAN+rVV10", "program": "dft", "energy_above_hull_meV_per_atom": 27, "magnetic_order": "none"}, "notes_on_the_results": {"notes": ["The layer's gap comes out indirect, with its valence top at Γ and its conduction bottom at a point near k = (0.4, 0.4), but by under 0.1 eV, too little for the method to settle.", "In HSE06, by the DFT code, at the same positions and without spin–orbit coupling, the layer's gap is 2.34 eV, direct or nearly so. The crystal's gap in HSE06 is 1.63 eV.", "The shortest contact between the crystal's layers is Ge–S, which may be partly a chemical bond, unlike those in the van der Waals crystals of our tests."]}, "run_times": {"this_property": ["r²SCAN+rVV10 single point, 17 runs (16 atoms, 48 k-points): 5 to 9 s each on 16 vCPUs (AMD EPYC), summing to 2.1 min.", "r²SCAN+rVV10 single point, 2 runs (8 atoms, 16 k-points, cell with vacuum): 11 to 14 s each on 4 vCPUs (AMD EPYC).", "r²SCAN+rVV10 relaxation in a fixed cell, 6 runs (8 atoms, 16 k-points, cell with vacuum): from 11 s (4 steps) to 50 s (5 steps) on 4 vCPUs, summing to 3.0 min.", "r²SCAN+rVV10 single point with band energies, 3 runs (8 atoms, 16 k-points, cell with vacuum): from 10 s (bands at 30 k-points) to 14 s (bands at 49 k-points) on 16 vCPUs (AMD EPYC), summing to 36 s.", "HSE06 single point with band energies (8 atoms, 16 k-points, bands at 5 k-points, cell with vacuum): 58 s on 16 vCPUs (Intel Xeon).", "HSE06 single point with band energies (16 atoms, 60 k-points, bands at 4 k-points): 58 s on 32 vCPUs (AMD EPYC).", "Together these used 1.7 vCPU-hours."]}}